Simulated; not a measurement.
{"formula": "Cu2CdSiTe2S2", "space_group": "C2", "property": "dielectric response", "method": {"name": "r²SCAN perturbation theory, at 0 K", "program": "dft"}, "notes": ["In our tests on crystals that have gaps under 1.5 eV and no Pb or Bi, the electronic permittivity was up to 40% off.", "Our six compounds of Cu had electronic permittivities 15 to 38% too high.", "The indices and the reflectance, at normal incidence, hold well below the gap and above the vibrations, and the polarisability is by Clausius and Mossotti's relation. A single permittivity is a mean over directions, and the single index and the reflectance follow from the mean electronic permittivity. The principal indices are listed lowest first, and the birefringence is their spread.", "Tensors have x along a and y in the plane of a and b, and a Born tensor is that of the atom at its site's listed position, with a row for each direction of the field.", "The listed frequencies are harmonic, at Γ and transverse, with each degenerate set given once. Stability away from Γ wasn't calculated.", "The static permittivity is for a cell that keeps its shape, so it leaves out any part from a piezoelectric strain.", "The values leave out spin–orbit coupling.", "The remaining notes are on the crystal's structure and ground state.", "r²SCAN puts Cu's and Ag's filled d levels too high, so such a compound's gap is typically 0.6 to 1.1 eV too narrow, and can close."], "caution": "Some of these results are doubtful; see the notes after them.", "values": {"static_permittivity": 11.4, "electronic_permittivity": 8.74, "ionic_permittivity": 2.62, "refractive_index": 2.96, "principal_refractive_indices": [2.893, 2.958, 3.018], "birefringence": 0.125, "reflectance_below_the_gap": 0.245, "electronic_polarisability_Å3_per_formula_unit": 32.0, "static_permittivity_tensor": [[10.9, 0, -0.1], [0, 11.8, 0], [-0.1, 0, 11.4]], "electronic_permittivity_tensor": [[8.68, 0, 0.36], [0, 8.75, 0], [0.36, 0, 8.8]], "born_charges_e": [{"site": "Cu", "mean": 0.83, "tensor": [[0.72, 0.2, -0.01], [-0.02, 0.86, 0.12], [-0.08, -0.08, 0.91]]}, {"site": "Cd", "mean": 2.41, "tensor": [[2.15, 0, -0.3], [0, 2.69, 0], [-0.29, 0, 2.4]]}, {"site": "Si", "mean": 2.67, "tensor": [[2.85, 0, 0.2], [0, 2.53, 0], [0.02, 0, 2.64]]}, {"site": "Te", "mean": -1.27, "tensor": [[-1.08, -0.38, 0], [-0.38, -1.27, 0.45], [0.07, 0.37, -1.47]]}, {"site": "S", "mean": -2.1, "tensor": [[-2.13, -0.6, 0.06], [-0.68, -2.2, 0.66], [0.14, 0.51, -1.96]]}], "infrared_active_frequencies_cm-1": [53, 54, 74, 77, 98, 101, 125, 140, 145, 150, 155, 156, 197, 242, 250, 263, 267, 278, 360, 413, 464], "permittivity_that_each_adds": [0.14, 0.16, 0.05, 0.05, 0.01, 0.05, 0.15, 0.33, 0.45, 0.07, 0.01, 0.0, 0.01, 0.07, 0.12, 0.11, 0.02, 0.07, 0.27, 0.25, 0.23], "other_optical_frequencies_cm-1": [], "highest_polar_longitudinal_frequency_cm-1": 483}, "structure": {"cell": {"a": 12.281, "b": 5.805, "c": 5.792, "beta": 115.89}, "sites": [["Cu", "4c", 0.25, 0, 0.3014], ["Cd", "2a", 0, 0.4802, 0], ["Si", "2b", 0, 0.0436, 0.5], ["Te", "4c", 0.1387, 0.7884, 0.8628], ["S", "4c", 0.126, 0.2372, 0.4034]], "relaxed_in": "r²SCAN", "starting_structure": "a calculated one from the Open Quantum Materials Database"}, "ground_state": {"method": "r²SCAN", "program": "dft", "energy_above_hull_meV_per_atom": 58, "magnetic_order": "none"}, "notes_on_the_results": {"notes": ["The k-mesh may be coarse for the vibrations. It wasn't refined further, since a small error in their forces would change the static permittivity by under 4%.", "The least direct gap is only 0.98 eV in r²SCAN, whose gaps are usually too narrow, so the electronic permittivity and the figures that grow with it may be too large. In our tests r²SCAN's ε∞ was 7% above measurement in GaAs, but 29% in Cu₂O, whose band edge has d states.", "Of the 2.62 that the ions add to the mean permittivity, 0.45 comes from the vibration at 145 cm⁻¹ (kinetic energy 40% Te, 34% Cd and 23% Cu), 0.33 from that at 140 cm⁻¹ (35% Te, 31% Cd and 31% Cu) and 0.27 from that at 360 cm⁻¹ (86% Si). The lowest vibration that adds 0.1 or more is at 53 cm⁻¹ (36% Cd, 33% Te and 26% Cu), and adds 0.14. The polar vibrations' mean frequency, weighted by what each adds and taken over inverse squares, is 118 cm⁻¹.", "The lowest optical vibration's kinetic energy is 36% Cd, 33% Te and 26% Cu, and the highest one's 62% Si and 38% S."], "on_the_method": {"known_error": "In our tests against measurements, in r²SCAN, electronic permittivities over 5, in transition metals' compounds, were typically 16% too high (12 crystals), and static ones under 20 in those compounds were 13% off (10, mostly measured at room temperature)."}}, "run_times": {"this_property": ["r²SCAN DFPT Γ-point phonons, permittivity and Born charges with their ground state (8 atoms, 135 k-points, 476-point k-mesh for the density and further k-points of its own for the field's response): 2.2 min on 16 vCPUs (AMD EPYC)."]}}